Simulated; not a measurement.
{"film": "amorphous Ga–Zn oxide (Ga:Zn = 1:1)", "defect": "one Cl in place of an O", "series": "Cl atoms in place of O in amorphous Ga–Zn oxide (Ga:Zn = 1:1), from site to site", "method": "Plane-wave PAW DFT in our DFT code, at the one k-point (¼, ¼, ¼) and at the film's own fixed lattice. r²SCAN found the structures, with the middle of a smooth cutoff at 330 eV in the searches and then at 540 eV. HSE06, DD-PBE0 and HISS are single points at those structures, at 510 eV. DD-PBE0 has 1/ε∞ = 0.306 of exact exchange, by the film's calculated ε∞, and HISS is a double range-separated hybrid. An even number of electrons was relaxed without spin, and then tested for a lower magnetic state in r²SCAN, but not in the hybrids. \"HSE06, relaxed\" is no single point, but has each structure converged again in HSE06. At each charge DFT relaxed starting structures about the site. Where a first round of those gave a form of the wanted sort, with an even number of electrons, a learned potential proposed more. The lowest form of that sort was taken, which needn't be the lowest in the cell. Where hops were searched, it then settled, step by step, into any lower minimum that it reaches with its charge kept, either over less than 0.2 eV or, if that minimum is no hop away, by a way no higher than its lowest hop. The film wasn't annealed about it. At +1 it's the ion Cl⁻ at the chosen O's site, or within 2.5 Å of it. At −1, r²SCAN searched for a form that traps two further electrons on metals, of which one lies within 4.2 Å of that site or of the ion. Where there is none, or the level (+1/−1) lies over the conduction edge, it's a shallow donor as far as this search shows, and any such trap is at most metastable. Its starts had the ion at or beside its site, so that form and level are for an ion that has had no time to diffuse away. Parting into a neutral vacancy and a distant ion is often lower, and is estimated apart, where both were calculated. That adds the vacancy's formation energy to that of the added ion that is its cell's lowest in r²SCAN, with no interaction or barrier. Charge 0 wasn't searched, since all three traps of one electron that we tested gave it to the band in a larger cell. A formation energy has the Fermi level at the same method's conduction edge, counts Cl from ½Cl₂ and O from ½O₂ at rest, and has Kumagai and Oba's correction for a charge's images. A level (q/q′) is the Fermi level at which those charges' lowest forms tie. Unless they say otherwise, levels are counted from the same method's conduction edge in the perfect cell, with its atoms at rest, so a positive one is in the band. The valence edge is that cell's highest filled level, and a level under it means that the holes would rather be in the band. Two charges' forms may lie at different places, and what is calculated from both then includes the energy of that move. The edges are from a 2×2×2 mesh through Γ. Electrons that spread over more than a quarter of the atoms are the band's, and give no value. Atoms' charges and spins, lengths and harmonic wavenumbers are r²SCAN's, the last with all but the defect's own atoms held. A free energy adds the ideal gases, those atoms' modes and an O₂'s spin states, less the chosen O's three modes for each O of the film that those atoms include or replace, and no other change in the film's vibrations or edges. To see whether the glass itself had relaxed, each of r²SCAN's forms was undone and relaxed, which can miss a gain. A form one hop away wasn't, and may include one. It's the end of a hop that was recorded, and others may end lower. In, Ga and Zn count as bonded to O, F or N within 2.65, 2.35 and 2.5 Å, and to Cl within 0.35 more. Two anions are bonded within 2.1 Å, or 2.3 with Cl. A metal's count of O leaves out an added O₂. Its bond to O is broken or made if it passes that length by 0.15 Å on both sides. Coordinates are in Å from the middle of the defect's anions, or from the O that has most of a lone hole, as are a form's distances to the chosen site and to other forms. The film's change leaves out any atom that is added or taken out, with its bonds.", "film's_making": "The film is modelled by 8 cubic, periodic and stoichiometric cells of 162 atoms, with no surface and no hydrogen of their own. A learned potential cooled each from a melt, at 10 K/ps from 1,900 to 700 K, at no pressure. r²SCAN relaxed the cells to zero pressure, though a cube keeps a shear stress of about 1 GPa, and aged them: it put a vacancy (neutral, and +2) or a proton at each O, or a hydride beside each metal atom, relaxed, undid that and relaxed again, and kept any form that was over 0.04 eV lower with no O–O or metal–metal bond. A wider search can still find lower ones. A sputtered or ALD film isn't made so, and its structure may differ.", "known_errors": "At 30 sites of ten such defects in three compositions, r²SCAN's search was repeated with up to twice the starts and other random shakes. Of their 55 forms, 51 kept their energy within 0.05 eV. The other four differed by 0.3 to 0.5 eV (20 to 35% of r²SCAN's mean gap), two each way, so a search can miss a lower form. The two that fell were among the five traps beside F or Cl, so the level (+1/−1) may well be too high, there by 0.15 eV. In cells four times as large, relaxed again in r²SCAN at the lower cutoff and with no new search, 55 formation energies moved by 0.13 eV, and 39 levels by 0.12 (root mean squares; both about 9% of that gap). Those of charged added O, of two holes and of two trapped electrons moved by up to 0.5. At the same structures, 16 r²SCAN levels differed in VASP by 0.04 eV, and 47 formation energies by 0.08 (root mean squares; 3 and 6% of that gap). At 15 sites this defect's formation energy at +1 was higher there, by 0.13 eV (9%) on average, for a reason that we haven't traced. From each method's conduction edge, 27 two-electron levels of added O, and of N, F or Cl in an O's place, lay on average 0.60 eV higher in r²SCAN than in the RPA with G₀W₀'s edge, and 0.42 higher in HSE06 (20 and 14% of G₀W₀'s gap). DD-PBE0's and HISS's differed from the RPA's by 2 and 4% of it (root mean squares).", "lab_check": "No energy or level of this defect in an amorphous film was compared with a measurement, so those and their trends with composition are unchecked. In crystals, the enthalpies of making ZnCl₂, GaCl₃ and InCl₃ from their metals' oxides and Cl₂, with O₂ given off, were compared with measured ones, at 298 K and with r²SCAN's harmonic modes. HSE06's were 0.06 eV off for each Cl (a root mean square; 25% of these small enthalpies), within our bar of 0.2 eV, r²SCAN's 28%, DD-PBE0's 24% and HISS's 9%. HSE06's changes between metals were off by 12% of the measured changes, within our bar of 50%. None has dispersion, which would lower these open crystals, so errors may cancel there. HSE06's gap of amorphous InGaZnO₄ is 21% under measured ones, and DD-PBE0's and HISS's are 8 to 9% over.", "cell": {"atoms": "Ga36 Zn36 O90", "side_Å": 12.65, "film's_density_g/cm³": 5.17}, "site": "cell 8, site 152 (Ga2Zn), an O that was chosen at random, apart from its cell's others", "that_O_in_the_perfect_film": {"its_metals_(and_how_many_O_each_has)": "Ga at 1.84 Å (4 O), Ga at 1.86 Å (4 O), Zn at 1.94 Å (4 O)", "Bader_charge_e": -1.32, "electron's_potential_energy_over_the_mean_at_O_eV": 0.06, "atoms_within_3.5_Å_of_it_xyz": "O 0.00 0.00 0.00; Ga -1.59 0.90 0.18; Ga 0.68 -0.45 -1.67; Zn 1.25 -0.47 1.41; O 2.58 0.74 0.80; O 1.65 -1.93 -1.31; O -1.89 1.64 -1.47; O -2.81 -0.30 0.74; O 1.72 1.00 -2.22; Zn 2.17 1.99 -0.59; O -1.56 2.20 1.48; O -0.55 -0.86 -2.98; O 1.59 -2.54 1.38; O 0.58 3.22 -0.39; O -0.81 -3.09 -0.89; Zn -2.16 0.10 -2.56; Ga 0.88 -3.34 -0.22"}, "cell's_gap_eV": {"r²SCAN": 1.34, "HSE06": 2.56, "DD-PBE0": 3.82, "HISS": 3.46, "HSE06, relaxed": 2.6}, "calculated_static_permittivity_in_the_correction": 10.8, "charges": [{"charge": "+1", "starting_structures": "34", "it_is": "a chloride ion", "its_anions": [{"atom": "Cl", "its_metals_(and_how_many_O_each_has)": "Ga at 2.25 Å (3 O), Zn at 2.38 Å (3 O)", "Bader_charge_e": -0.63}], "from_the_chosen_site_Å": 1.53, "film's_change": {"furthest_move": "O by 1.45 Å", "move_over_0.5_Å": "7 O, 2 Zn and 3 Ga", "bonds_broken": "2 Ga–O and 3 Zn–O", "bonds_made": "3 Ga–O and 2 Zn–O"}, "atoms_within_3.5_Å_xyz": "Cl 0.00 0.00 0.00; Ga -0.99 1.69 -1.11; Zn 1.75 1.24 1.03; O 2.35 -1.86 0.18; Ga 1.60 -2.08 -1.50; O 1.76 -0.06 2.52; O -0.94 2.96 0.17; Ga 1.75 -1.87 1.90; O -2.57 1.05 -1.64; O -0.04 1.95 -2.62; O -0.01 -2.61 -2.11; O 0.06 -2.16 2.61; O -1.50 0.90 2.93; O -2.34 -2.48 -0.37; O 2.10 -0.74 -2.69", "its_own_atoms'_wavenumbers_cm⁻¹": [301, 200, 119], "formation_energy_eV": {"r²SCAN": 1.96, "HSE06": 2.48, "DD-PBE0": 3.02, "HISS": 3.06, "HSE06, relaxed": 2.5}, "of_which_the_images'_correction_in_r²SCAN_eV": 0.07, "to_add_for_a_free_energy_eV": {"against": "1 bar of Cl₂ and 0.2 bar of O₂"}}, {"charge": "−1", "starting_structures": "43, of which 20 shared their charge with a band, or had no bond to hold it", "it_is": "a chloride ion, with two electrons trapped near it", "its_anions": [{"atom": "Cl", "its_metals_(and_how_many_O_each_has)": "Ga at 2.29 Å (3 O), Zn at 2.38 Å (3 O), Ga at 2.69 Å (2 O)", "Bader_charge_e": -0.63}], "trapped_electrons": {"of_the_highest_filled_level": "Ga with 2 O has 23% (and gains 0.91 e), Ga with 4 O has 10% (and gains 0.34 e)", "closest_of_those_metals": "Ga–Ga at 2.49 Å, against 3.04 in the perfect film"}, "from_the_chosen_site_Å": 0.47, "film's_change": {"furthest_move": "O by 1.50 Å", "move_over_0.5_Å": "5 O, 4 Zn and 1 Ga", "bonds_broken": "2 Ga–O and 5 Zn–O", "bonds_made": "6 Zn–O"}, "atoms_within_3.5_Å_xyz": "Cl 0.00 0.00 0.00; Ga -1.70 1.51 -0.30; Zn 1.28 1.04 1.72; Ga 1.10 -0.22 -2.44; O 2.67 1.28 0.43; O -3.00 0.33 0.01; O 1.59 -2.40 0.99; O 1.61 -1.88 -1.91; O -1.43 1.97 -2.01; O -0.82 -2.82 -1.29; O -1.57 2.60 1.13; Ga 0.86 -3.11 -0.61; O 1.11 -0.30 3.11", "its_own_atoms'_wavenumbers_cm⁻¹": [288, 206, 135], "trapped_electrons'_Kohn–Sham_level_from_the_conduction_edge_eV": {"r²SCAN": -0.88, "HSE06": -1.68, "DD-PBE0": -2.81, "HISS": -2.32, "HSE06, relaxed": -1.66}, "formation_energy_eV": {"r²SCAN": 3.03, "HSE06": 3.01, "DD-PBE0": 2.48, "HISS": 2.74, "HSE06, relaxed": 2.98}, "of_which_the_images'_correction_in_r²SCAN_eV": 0.06, "to_add_for_a_free_energy_eV": {"against": "1 bar of Cl₂ and 0.2 bar of O₂"}}], "between_the_charges'_forms_in_r²SCAN_Å": {"+1 and −1": 1.1}, "levels_from_the_conduction_edge_eV": {"(+1/−1)": {"r²SCAN": 0.54, "HSE06": 0.26, "DD-PBE0": -0.27, "HISS": -0.16, "HSE06, relaxed": 0.24}}, "stablest_of_these_charges_at_the_conduction_edge,_before_any_hop": {"r²SCAN": "+1", "HSE06": "+1", "DD-PBE0": "−1", "HISS": "−1", "HSE06, relaxed": "+1"}, "those_methods_agree_on_it": false, "formation_energy_of_this_site's_bare_vacancy,_before_any_settling_elsewhere,_by_charge_eV": {"+2": {"r²SCAN": 4.21, "HSE06": 4.58, "DD-PBE0": 5.71, "HISS": 5.63, "HSE06, relaxed": 4.6}, "0": {"r²SCAN": 3.55, "HSE06": 3.42, "DD-PBE0": 3.54, "HISS": 3.86, "HSE06, relaxed": 3.42}}, "energy_of_filling_it_from_½Cl₂,_with_electrons_at_the_conduction_edge_eV": {"from charge 0 to +1": {"r²SCAN": -1.59, "HSE06": -0.94, "DD-PBE0": -0.51, "HISS": -0.8, "HSE06, relaxed": -0.92}, "from charge +2 to +1": {"r²SCAN": -2.25, "HSE06": -2.1, "DD-PBE0": -2.68, "HISS": -2.57, "HSE06, relaxed": -2.11}}, "if_it_parts_into_that_vacancy_and_a_distant_ion": {"added_ions_compared_in_this_cell": 1, "formation_energy_of_the_lowest_at_−1_eV": {"r²SCAN": -0.87, "HSE06": -0.77, "DD-PBE0": -1.35, "HISS": -1.19, "HSE06, relaxed": -0.78}, "its_sum_with_the_neutral_vacancy's_eV": {"r²SCAN": 2.68, "HSE06": 2.66, "DD-PBE0": 2.19, "HISS": 2.67, "HSE06, relaxed": 2.64}, "that_sum_over_the_searched_form_at_−1_eV": {"r²SCAN": -0.36, "HSE06": -0.35, "DD-PBE0": -0.29, "HISS": -0.07, "HSE06, relaxed": -0.35}, "level_(+1/−1)_with_that_sum,_from_the_conduction_edge_eV": {"r²SCAN": 0.36, "HSE06": 0.09, "DD-PBE0": -0.42, "HISS": -0.2, "HSE06, relaxed": 0.07}}, "notes": ["At charge +1, this is the form into which it settled while its hops were searched, 0.10 eV under the first search's lowest in r²SCAN. ", "At charge +1, the film doesn't go back once the defect is undone, but in r²SCAN stays 0.75 eV over where it began.", "At charge −1, the film doesn't go back once the defect is undone, but in r²SCAN stays 0.07 eV over where it began.", "In r²SCAN, HSE06 and relaxed HSE06 it's a shallow donor here, unless the ion can leave its site behind, and this form at −1 is at most metastable."], "note_on_the_runs": "A run of rough relaxations has up to four, with the time of all and the steps of the longest.", "run_times": ["rough r²SCAN relaxations of a search, in our DFT code, 40 runs (162 atoms): 56 to 5,500 s each on 4 vCPUs (AMD EPYC, AMD EPYC 9755, Intel Xeon).", "relaxations with a learned potential, and not DFT (162 atoms): 5 s on one shared H100.", "r²SCAN relaxation and single point, in our DFT code, 7 runs (162 atoms): 194 to 530 s each on 8 vCPUs (AMD EPYC, AMD EPYC 9755, Intel Xeon).", "single points in HSE06, DD-PBE0, HISS, with the search for lower states, in our DFT code, 4 runs (162 atoms): 38 to 56 s each on one H100.", "HSE06 relaxation and single point, in our DFT code, 4 runs (162 atoms): 23 to 32 s each on one H100.", "r²SCAN force constants by finite differences, in our DFT code, 4 runs (162 atoms): 182 to 394 s each on 8 vCPUs (AMD EPYC, AMD EPYC 9755, Intel Xeon).", "the molecule Cl₂ in each method, with its modes, in our DFT code (2 atoms): 325 s on 8 vCPUs (Intel Xeon).", "the molecule O₂ in each method, in our DFT code (2 atoms): 79 s on one H200.", "single points in r²SCAN, HSE06, DD-PBE0, HISS, with the search for lower states, in our DFT code (162 atoms): 129 s on one H100.", "single points in HSE06, with the search for lower states, in our DFT code (162 atoms): 43 s on one H100."]}